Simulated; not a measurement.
{"material": "amorphous Ta₀.₆Si₀.₄O₂.₃ on Si", "family": "amorphous insulators on silicon, germanium and other cubic channels", "design": {"channel": "Si", "host": "Ta", "guest": "Si", "share": 0.4, "nitrogen": 0}, "what": "band alignment of amorphous Ta₀.₆Si₀.₄O₂.₃ and Si(001), as the mean of 10 stacks", "method": "A stack is periodic, with two abrupt interfaces on Si(001), and has no native oxide, interlayer, hydrogen or fixed charge. The insulator has just enough extra anions to take the electrons of the faces' cut bonds. The insulator was melted and quenched between the faces by the learned potential PET-MAD, with every mass set to 25 u, under restraints that keep the channel whole, its back bonds free of anions, the anions apart and the film unpolarised. Then r²SCAN relaxed it for up to about eight steps at one k-point, with the channel's inner planes held, and lined up the two sides by the potentials at their atoms. The insulator's edges are medians over 6 cells of the glass alone, which PET-MAD quenched and r²SCAN relaxed. They are from PBE0 with 1/ε∞ of exact exchange, in one snapshot of PET-MAD's zero-point and 300 K vibrations. The channel's edges are HSE06's at r²SCAN's lattice, with the valence edge raised as spin–orbit coupling raises r²SCAN's. The code is our DFT code, but for the channel's lattice and spin–orbit shift and the glass's ε∞, which are VASP's. The optical permittivity is from r²SCAN in VASP.", "check_against_measurements": {"summary": "This method failed its check, against internal photoemission from one group on 12 channels and photoemission from seven groups on silicon. Between channels, a change in the insulator's conduction edge over the channel's valence edge was 0.68 eV off (root mean square), where 0.5 was allowed and predicting no change gives 0.70. A change of insulator was 0.69 eV off for electrons, against 0.64, and 0.87 for holes, against 0.92. Without silica, both were about twice as far off as predicting no change. Against internal photoemission, the conduction edges of insulators other than silica lay 0.5 eV too low on silicon, on average, and 0.5 eV too high on germanium. Barriers for holes were 0.7 eV too high on average, and Al₂O₃'s and HfO₂'s on silicon 0.9 to 2.3 eV too high. Nine of the alloy channels weren't compared, SiGe among them. The channel's gap, which the barrier for electrons subtracts, is unchecked, as are the density, the permittivity and the bonds.", "properties": {}}, "caveats": ["The potential feels no long-range field, and it sets where the ions near the interface end up, and so the interface's dipole. Melting eight pairs again in r²SCAN moved their mean barriers by up to 0.7 eV, and the standard errors leave that out.", "A stack has a gap if r²SCAN gives it over 0.3 eV at its one k-point. The others are averaged in, and the mean is unsound if they are the majority.", "By our own rule, a cell is partly crystallised if its cations' strongest Bragg peak is over half a perfect crystal's. Glassy ones have 0.15 to 0.4 of it, and some lie between.", "The hybrid's gaps of these glasses can miss those of real films by about 2 eV either way. Silica's is 9.9 eV against a measured 8.9 (Afanas'ev and Stesmans, 2000)."], "against_photoemission": "This very pair wasn't compared. In the check's Ta₂O₅ on Si, the barrier for holes is 0.53 eV above one group's measured value. This design may miss by another amount.", "percent_of_stacks_with_a_gap": 60.0, "channel_gap_ev": 1.117, "values": {"electron_barrier_ev": 0.923, "hole_barrier_ev": 4.34, "insulator_gap_ev": 6.38, "density_g_cm3": 5.042, "optical_permittivity": 3.119}, "standard_errors_of_sampling": {"electron_barrier_ev": 0.14, "hole_barrier_ev": 0.141, "insulator_gap_ev": 0.055, "density_g_cm3": 0.036, "optical_permittivity": 0.009}, "standard_deviation_between_stacks_ev": 0.394, "with_the_glass_edges_from": {"r2scan": {"electron_barrier_ev": 0.085, "hole_barrier_ev": 3.038}, "hse06": {"electron_barrier_ev": 0.427, "hole_barrier_ev": 3.781}, "dielectric_dependent_pbe0_at_rest": {"electron_barrier_ev": 1.033, "hole_barrier_ev": 4.626}}, "partly_crystallised_but_counted_with_the_rest": {"stacks": "0 of 10", "cells_of_the_glass": "0 of 6"}, "definitions": "The barrier for holes is the channel's valence edge less the insulator's, and that for electrons is the insulator's conduction edge less the channel's. By our own rule, the glass's valence edge passes over one filled level for every 20 anions, which in oxides usually puts it 0.2 to 0.7 eV under the highest, and with nitrogen can put it further. Its conduction edge passes over up to as many empty levels that are spread over fewer than ten atoms.", "run_times": ["r²SCAN and HSE06 on the channel's crystal in our DFT code (8 atoms): 26 s on 16 vCPUs (Intel Xeon).", "melt, quench and vibrations of the glass with PET-MAD, 6 runs (99 atoms): 1,942 to 2,043 s each on 4 vCPUs (AMD EPYC).", "r²SCAN relaxation of the glass in our DFT code, 6 runs (99 atoms): 217 to 488 s each on 16 vCPUs (AMD EPYC, Intel Xeon).", "levels of the glass in our DFT code, once with HSE06 and twice with dielectric-dependent PBE0, 6 runs (99 atoms): 219 to 528 s each on 16 vCPUs (AMD EPYC, Intel Xeon).", "melt and quench of the insulator on the channel with PET-MAD, 10 runs (213 atoms): 507 to 1,088 s each on 16 vCPUs (AMD EPYC, Intel Xeon).", "r²SCAN relaxation of the stack in our DFT code, 10 runs (213 atoms): 96 to 219 s each on 16 vCPUs (AMD EPYC, Intel Xeon)."]}